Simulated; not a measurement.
{"property": "formation energy and charge levels of a defect in a 2D semiconductor or insulator", "host": "monolayer h-BN (honeycomb)", "formula": "BN", "defect": "Cd on a site of B", "symbol": "Cd_B", "series": ["Atoms on a site of B, in monolayer h-BN, with what is put in changing", "Monolayers with Cd on the site of a cation, with the host changing"], "method": "Plane-wave PAW DFT in our DFT code, on a free-standing monolayer that repeats only in its plane, with no symmetry and no vibrations. r²SCAN+rVV10 made 64 rough relaxations in a cell of 50 sites at one k-point, from different sites, remade bonds, random moves and net spins, and from the lowest neutral shapes among 120 relaxations in the learned potential PET-MAD and in another. r²SCAN+rVV10 relaxed the lowest few at each charge in the main cell of 162 sites at Γ, and HSE06, which has no dispersion here, relaxed the lowest few of those, and each charge's shape at the next. r²SCAN+rVV10 also tried HSE06's lowest. rev-vdW-DF2 relaxed only r²SCAN+rVV10's lowest, or failing that HSE06's. Each of these three functionals has its own lattice, which is held. Forces were brought under 0.025 eV/Å. The charges from −2 to +2 were tried. The screened hybrid is a single point on HSE06's structure. It is r²SCAN with a share of exact exchange that follows the sheet's calculated screening, from 18% at short range to 100% at long range. Spin–orbit coupling is only in the values that name it, which are single points with any moment along the normal. Each listed charge's lowest state in the main cell was tested by our DFT code's search for lower electronic states. A charged cell is corrected to a lone defect by our own form of the dielectric-slab correction (after Komsa and others, Phys. Rev. X 4, 031044), with r²SCAN+rVV10's static polarisabilities and the far atoms' potentials.", "lab_check_and_known_error": "This kind missed its lab check for levels, sites and ionisation energies, and passed it for the type of doping. The levels were measured by tunnelling in Mo and W dichalcogenides on substrates, while these sheets are free, and are themselves uncertain by 0.1 to 0.35 eV. With spin–orbit shifts added, HSE06's one-electron levels missed 21 measured depths by 0.30 eV on average (14% of the gap, against a mark of 10%), mostly by being shallower, and ordered 87% of clearly different pairs rightly. Its charge transition levels missed 12 by 0.29 eV (15%), the screened hybrid's by 0.27 (14%), and both ordered only 55% rightly. HSE06 had the measured type of doping in 24 of 26 cases, and the site, shape or spin in 10 of 14, some of them measured on thicker crystals, and two hosts' ionisation energies missed by 3% on average. Before doubtful measurements were set aside those were 25 of 29, 10 of 15 and, for three hosts, 6%. No formation energy was checked against a measurement. In r²SCAN+rVV10, and mostly in Mo and W dichalcogenides, a cell about twice as large moved formation energies and levels by 0.02 eV on average (under 1% of the mean energy or gap), though a shallow carrier's can move by 0.2. In that functional VASP repeated 49 formation energies to 0.02 eV on average (0.7% of their mean size), and 99 levels to under 0.01 eV (0.3% of the gap). In 59 cases from across this kind, a search with three times the starts found an HSE06 state that was over 0.1 eV lower (4% of a typical gap) at 10 of 195 charges, by up to 0.85 eV, though at none in a Mo or W dichalcogenide.", "definitions": "A defect counts as named while its guests stay near their sites and no other atom leaves its own by most of a bond. Other defects of the same atoms, such as swaps, weren't searched in full. Charge transition levels are thermodynamic, between the lowest shapes and spins found at each charge, and include the weakly screened energy of charging a sheet in vacuum. Of the band gaps, only the screened hybrid's and G₀W₀'s have that energy too, so a level just beyond another method's edge (a negative depth) can be inside a free sheet's gap. The screened hybrid's depths can be a few tenths of an eV too large, as its gap is mostly wider than G₀W₀'s and lacks spin–orbit coupling. A substrate or a dielectric would narrow the gap, and make donors and acceptors shallower. A carrier spreads over the cell if its mean weight on the outer half of the atoms is over 60% of that on all. A charge that is only such a carrier isn't counted, and a method that doesn't hold a charge has no value for its levels. A defect that is positive at mid-gap acts as a donor, and one that is negative as an acceptor, while a neutral one may still be a deep trap. There two charges are given where a level lies within 0.1 eV, and a neutral defect's spread carrier counts as given up. The screening length is 2π times the in-plane polarisability. One-electron levels are Kohn–Sham eigenvalues above that method's valence band, aligned by the far atoms with no charge correction. They're among the ten bands on either side of the last filled one, less those that spread over the cell. Without spin or spin–orbit coupling each holds two electrons. HSE06's solid reservoirs have r²SCAN+rVV10's cells, which are scaled to its own minimum unless they hold layers, chains or molecules. In a limit that is rich in one of the host's elements, the monolayer sets the other's, and no further compound is considered. A method in which the monolayer is unstable against its elements has no such limits. Heights count from the bent sheet, and nearest atoms are in Å from the defect's middle, with z along the normal. Moments are Hirshfeld's. A small v is a vacancy.", "notes": ["The bottom of this sheet's conduction band is a weakly bound state near the vacuum level, so depths from it are less sure.", "Cd_B(+1) bends or strains the whole cell, so its energy depends on the cell's size.", "Cd_B(-1) bends or strains the whole cell, so its energy depends on the cell's size.", "Cd_B(-2) bends or strains the whole cell, so its energy depends on the cell's size.", "At the charge +2, HSE06 didn't hold a further hole at the defect.", "In HSE06 the charge +1 is stable over less than 0.15 eV, which is within the method's error."], "host_values": {"lattice_constants_Å": {"HSE06": [2.495], "r²SCAN+rVV10": [2.499], "rev-vdW-DF2": [2.509]}, "bonds_in_HSE06_Å": {"B–N": [1.44]}, "band_gap_eV": {"HSE06": 5.67, "screened hybrid": 7.72, "r²SCAN+rVV10": 5.21, "rev-vdW-DF2": 4.36, "r²SCAN+rVV10 with spin–orbit coupling": 5.21, "G₀W₀ from r²SCAN, on HSE06's structure": 7.34}, "valence_band_from_the_vacuum_eV": {"HSE06": -6.57, "screened hybrid": -7.85, "r²SCAN+rVV10": -6.04, "rev-vdW-DF2": -5.97, "r²SCAN+rVV10 with spin–orbit coupling": -6.04}, "static_screening_length_in_r²SCAN+rVV10_Å": 8.6, "formation_energy_eV_per_formula_unit": {"HSE06": -2.67, "r²SCAN+rVV10": -2.69, "rev-vdW-DF2": -2.55}}, "formation_energy_when_neutral_eV": {"caution": "Some of these results are doubtful; see the notes after them.", "from hcp Cd and α-B": {"HSE06": 8.72, "r²SCAN+rVV10": 8.45, "rev-vdW-DF2": 8.15}, "on the two limits": "They are lower bounds, since a guest's own compounds with the host's elements may form first, which can raise them by several eV.", "B-rich, with Cd from hcp Cd": {"HSE06": 8.72, "r²SCAN+rVV10": 8.45, "rev-vdW-DF2": 8.15}, "N-rich, with Cd from hcp Cd": {"HSE06": 6.05, "r²SCAN+rVV10": 5.76, "rev-vdW-DF2": 5.6}, "notes_on_the_results": {"caution": ["The defect bends or strains the whole cell, so its energies depend on the cell's size, and a substrate would change them."]}}, "charge_with_the_Fermi_level_at_mid_gap": {"HSE06": "-1", "screened hybrid": "-1", "r²SCAN+rVV10": "-1", "rev-vdW-DF2": "-1"}, "charges_stable_within_the_gap": {"HSE06": [1, 0, -1], "screened hybrid": [1, 0, -1]}, "charge_transition_levels": [{"transition": "(+1/0)", "from_the_vacuum_eV": {"HSE06": -6.45, "screened hybrid": -6.56, "r²SCAN+rVV10": -6.27, "rev-vdW-DF2": -6.32, "r²SCAN+rVV10 with spin–orbit coupling": -6.27}, "above_the_valence_band_eV": {"HSE06": 0.11, "screened hybrid": 1.29, "r²SCAN+rVV10": -0.22, "rev-vdW-DF2": -0.35, "r²SCAN+rVV10 with spin–orbit coupling": -0.23}, "below_the_conduction_band_eV": {"HSE06": 5.55, "screened hybrid": 6.43, "r²SCAN+rVV10": 5.43, "rev-vdW-DF2": 4.71, "r²SCAN+rVV10 with spin–orbit coupling": 5.43}}, {"transition": "(0/-1)", "from_the_vacuum_eV": {"HSE06": -4.33, "screened hybrid": -4.37, "r²SCAN+rVV10": -4.15, "rev-vdW-DF2": -4.3, "r²SCAN+rVV10 with spin–orbit coupling": -4.15}, "above_the_valence_band_eV": {"HSE06": 2.23, "screened hybrid": 3.48, "r²SCAN+rVV10": 1.89, "rev-vdW-DF2": 1.67, "r²SCAN+rVV10 with spin–orbit coupling": 1.89}, "below_the_conduction_band_eV": {"HSE06": 3.43, "screened hybrid": 4.24, "r²SCAN+rVV10": 3.31, "rev-vdW-DF2": 2.69, "r²SCAN+rVV10 with spin–orbit coupling": 3.31}}, {"transition": "(-1/-2)", "caution": "Some of these results are doubtful; see the notes after them.", "from_the_vacuum_eV": {"HSE06": 0.06, "screened hybrid": -0.12, "r²SCAN+rVV10": -0.16, "rev-vdW-DF2": -0.21, "r²SCAN+rVV10 with spin–orbit coupling": -0.16}, "above_the_valence_band_eV": {"HSE06": 6.62, "screened hybrid": 7.72, "r²SCAN+rVV10": 5.88, "rev-vdW-DF2": 5.77, "r²SCAN+rVV10 with spin–orbit coupling": 5.88}, "below_the_conduction_band_eV": {"HSE06": -0.96, "screened hybrid": 0.0, "r²SCAN+rVV10": -0.67, "rev-vdW-DF2": -1.4, "r²SCAN+rVV10 with spin–orbit coupling": -0.68}, "notes_on_the_results": {"caution": ["In HSE06, the screened hybrid, r²SCAN+rVV10, rev-vdW-DF2 and r²SCAN+rVV10 with spin–orbit coupling electrons reach far into the cell's vacuum, so that state may not be bound."]}}], "agreement_of_the_methods": "HSE06, r²SCAN+rVV10 and rev-vdW-DF2 agree on the sign of the formation energy from the elements, and span 0.57 eV, or 7% of the largest. HSE06, screened hybrid, r²SCAN+rVV10 and rev-vdW-DF2 agree on its charge at mid-gap. From the vacuum, the 4 functionals' (+1/0) levels span 0.29 eV, or 5% of HSE06's gap. From the vacuum, the 4 functionals' (0/-1) levels span 0.22 eV, or 4% of HSE06's gap. From the vacuum, the 4 functionals' (-1/-2) levels span 0.27 eV, or 5% of HSE06's gap.", "states": [{"charge": 1, "method": "HSE06", "net_spin_μB": 2, "structure": "One Cd lies 1.60 Å along the normal from a site of B, with 3 N at 2.12 Å. The sheet bends by 0.8 Å across the cell.", "largest_moments_μB": ["N 0.47", "N 0.47", "N 0.47", "Cd 0.07"], "Bader_charges_e": ["Cd +1.21"], "one_electron_levels_in_the_gap_eV": {"HSE06": ["1.90: up, empty, 77% on Cd, 18% on N, 5% on B", "5.42 (×2): up, empty, 47% on B, 30% on N, 23% on Cd", "0.95 (×2): down, empty, 81% on N, 15% on B", "2.01: down, empty, 76% on Cd, 18% on N, 5% on B", "5.46 (×2): down, empty, 45% on B, 32% on N, 23% on Cd"], "r²SCAN+rVV10 with spin–orbit coupling": ["0.25 (×2): empty", "1.46: empty", "1.58: empty", "4.92 (×2): empty", "4.95 (×2): empty", "5.00: empty", "5.03: empty", "5.20 (×2): empty"]}, "charge_correction_eV": 0.97, "nearest_atoms": ["Cd 0.00 0.00 2.37", "N 1.44 -0.83 1.06", "N 0.00 1.67 1.06", "N -1.45 -0.83 1.06", "B -1.28 2.21 0.65", "B 1.28 -2.21 0.65", "B 2.55 0.00 0.65", "B -2.56 0.00 0.65", "B 1.28 2.21 0.65", "B -1.28 -2.21 0.65", "N -2.50 1.44 0.57", "N 2.50 1.44 0.57", "N 0.00 -2.89 0.58"], "next_states_found": [{"higher_by_eV": {"HSE06": 0.2}, "net_spin_μB": 0, "structure": "One Cd lies 1.60 Å along the normal and 0.06 Å sideways from a site of B, with 3 N at 2.08 and 2.16 (×2) Å. The sheet bends by 0.8 Å across the cell. Its moments are opposed (a broken-symmetry state), so this isn't a true gap between multiplets."}]}, {"charge": 0, "method": "HSE06", "net_spin_μB": 1, "structure": "One Cd lies 1.50 Å along the normal from a site of B, with 3 N at 2.06 (×2) and 2.16 Å. The sheet bends by 1.0 Å across the cell.", "largest_moments_μB": ["N 0.57", "N 0.08", "N 0.06", "Cd 0.05"], "Bader_charges_e": ["Cd +1.15"], "one_electron_levels_in_the_gap_eV": {"HSE06": ["0.10: up, filled, 88% on N, 11% on B", "0.33: up, filled, 82% on N, 14% on B, 5% on Cd", "3.23: up, empty, 75% on Cd, 19% on N, 6% on B", "0.07: down, filled, 87% on N, 11% on B", "0.62: down, filled, 79% on N, 14% on B, 6% on Cd", "1.78: down, empty, 79% on N, 14% on B, 6% on Cd", "3.28: down, empty, 75% on Cd, 19% on N, 6% on B"], "r²SCAN+rVV10 with spin–orbit coupling": ["0.43: filled", "0.62: filled", "0.95: empty", "2.50: empty", "2.57: empty"]}, "nearest_atoms": ["Cd 0.00 -0.01 -2.42", "N 0.00 1.71 -1.11", "N -1.52 -0.82 -1.28", "N 1.51 -0.82 -1.26", "B -1.30 2.20 -0.73", "B 1.30 2.21 -0.72", "B 1.31 -2.17 -0.86", "B -1.31 -2.17 -0.87", "B 2.58 -0.03 -0.79", "B -2.58 -0.04 -0.80", "N 2.52 1.44 -0.67", "N -2.52 1.44 -0.69", "N 0.00 -2.86 -0.83"]}, {"charge": -1, "method": "HSE06", "net_spin_μB": 0, "structure": "One Cd lies 1.40 Å along the normal from a site of B, with 3 N at 2.07 Å. The sheet bends by 1.2 Å across the cell.", "Bader_charges_e": ["Cd +1.09"], "one_electron_levels_in_the_gap_eV": {"HSE06": ["0.35 (×2): filled, 83% on N, 13% on B", "0.72: filled, 84% on N, 12% on B", "1.40 (×2): filled, 76% on N, 14% on B, 9% on Cd", "4.55: empty, 72% on Cd, 20% on N, 8% on B"], "r²SCAN+rVV10 with spin–orbit coupling": ["0.37 (×4): filled", "0.73 (×2): filled", "1.48 (×2): filled", "1.53 (×2): filled", "3.84 (×2): empty"]}, "charge_correction_eV": 0.86, "nearest_atoms": ["Cd 0.00 0.00 2.47", "N 0.00 1.78 1.42", "N 1.54 -0.89 1.42", "N -1.54 -0.89 1.42", "B 1.32 -2.20 0.95", "B 1.24 2.24 0.94", "B -1.32 -2.20 0.95", "B -1.24 2.24 0.94", "B 2.56 -0.05 0.95", "B -2.56 -0.05 0.94"]}, {"charge": -2, "method": "HSE06", "net_spin_μB": 1, "structure": "One Cd lies 1.69 Å along the normal from a site of B, with 3 N at 2.19 Å. The sheet bends by 1.2 Å across the cell.", "largest_moments_μB": ["Cd 0.74"], "Bader_charges_e": ["Cd +0.42"], "one_electron_levels_in_the_gap_eV": {"HSE06": ["0.02: up, filled, 83% on N, 17% on B", "0.26: up, filled, 83% on N, 17% on B", "0.31 (×2): up, filled, 80% on N, 19% on B", "1.09 (×2): up, filled, 75% on N, 18% on B, 7% on Cd", "1.55: up, filled, 82% on N, 14% on B", "2.43 (×2): up, filled, 78% on N, 15% on B, 7% on Cd", "4.29: up, filled, 78% on Cd, 15% on N, 7% on B", "0.02 (×2): down, filled, 83% on N, 17% on B", "0.27: down, filled, 83% on N, 17% on B", "0.32 (×2): down, filled, 80% on N, 19% on B", "1.15 (×2): down, filled, 75% on N, 18% on B, 6% on Cd", "1.59: down, filled, 83% on N, 14% on B", "2.48 (×2): down, filled, 78% on N, 15% on B, 7% on Cd"], "r²SCAN+rVV10 with spin–orbit coupling": ["0.06 (×3): filled", "0.30 (×2): filled", "0.36 (×4): filled", "1.15 (×2): filled", "1.21 (×2): filled", "1.59: filled", "1.63: filled", "2.58: filled", "2.62 (×2): filled", "2.67: filled", "3.75: filled", "4.93: empty"]}, "charge_correction_eV": 4.0, "nearest_atoms": ["Cd 0.00 0.00 2.73", "N 0.00 1.70 1.35", "N 1.47 -0.85 1.35", "N -1.47 -0.85 1.35", "B -1.22 2.21 0.93", "B 1.30 -2.16 0.93", "B 2.52 -0.05 0.93", "B 1.22 2.21 0.93", "B -2.52 -0.05 0.93", "B -1.30 -2.16 0.93"]}], "lowest_neutral_shapes_of_the_search": [{"method": "r²SCAN+rVV10, roughly, in the small cell", "above_the_lowest_eV": 0.0, "net_spin_μB": 1, "structure": "One Cd lies 1.49 Å along the normal from a site of B, with 3 N at 2.06 and 2.10 (×2) Å. The sheet bends by 0.7 Å across the cell."}, {"method": "r²SCAN+rVV10, roughly, in the small cell", "above_the_lowest_eV": 0.75, "net_spin_μB": 3, "structure": "One Cd lies 1.88 Å along the normal from a site of B, with 3 N at 2.31 Å. The sheet bends by 0.3 Å across the cell."}], "run_times": ["r²SCAN+rVV10 single point in our DFT code (50 atoms): 9 s on 4 vCPUs (AMD EPYC).", "r²SCAN+rVV10 rough relaxations of the search, up to eight in turn, in our DFT code, 17 runs (50 atoms): 40 to 2,469 s each on 4 vCPUs (AMD EPYC, Intel Xeon).", "relaxations with a learned potential, and not DFT (50 atoms): 12 s on one shared H100.", "relaxations with the learned potential PET-MAD, and not DFT (50 atoms): 132 s on 16 vCPUs (AMD EPYC).", "r²SCAN+rVV10 single point in our DFT code, 6 runs (162 atoms): 28 to 121 s each on 16 vCPUs (AMD EPYC).", "r²SCAN+rVV10 relaxation in our DFT code, 7 runs (162 atoms): 114 to 1,359 s each on 16 vCPUs (AMD EPYC).", "HSE06 single point in our DFT code (162 atoms): 16 s on one H200.", "HSE06 relaxation in our DFT code, 9 runs (162 atoms): 14 to 66 s each on one H200.", "HSE06 search for a lower electronic state in our DFT code, 4 runs (162 atoms): 26 to 36 s each on one H200.", "r²SCAN+rVV10 search for a lower electronic state in our DFT code, 4 runs (162 atoms): 99 to 251 s each on 16 vCPUs (AMD EPYC).", "screened hybrid single point in our DFT code (162 atoms): 33 s on one H200.", "screened hybrid single point with a search for a lower electronic state in our DFT code, 4 runs (162 atoms): 47 to 107 s each on one H200.", "rev-vdW-DF2 single point in our DFT code (162 atoms): 27 s on 16 vCPUs (AMD EPYC).", "rev-vdW-DF2 relaxation with a search for a lower electronic state in our DFT code, 4 runs (162 atoms): 94 to 991 s each on 16 vCPUs (AMD EPYC).", "r²SCAN+rVV10 spin–orbit single point in our DFT code (162 atoms): 14 s on one H200.", "r²SCAN+rVV10 spin–orbit single point with a search for a lower electronic state in our DFT code, 4 runs (162 atoms): 18 to 33 s each on one H200."]}